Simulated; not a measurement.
{"formula": "AgAlGeTe4", "space_group": "I-4", "property": "dielectric response", "method": {"name": "r²SCAN perturbation theory for the field, and r²SCAN+rVV10 finite displacements for the vibrations, at 0 K", "program": "dft", "known_error": "In our tests against measurements, in r²SCAN, electronic permittivities over 5, in transition metals' compounds, were typically 16% too high (12 crystals), and static ones under 20 in those compounds were 13% off (10, mostly measured at room temperature)."}, "notes": ["In our tests on crystals that have gaps under 1.5 eV and no Pb or Bi, the electronic permittivity was up to 40% off.", "The indices and the reflectance, at normal incidence, hold well below the gap and above the vibrations, and the polarisability is by Clausius and Mossotti's relation. A single permittivity is a mean over directions, and the single index and the reflectance follow from the mean electronic permittivity. The principal indices are listed lowest first, and the birefringence is their spread.", "Tensors have x along a and y in the plane of a and b, and a Born tensor is that of the atom at its site's listed position, with a row for each direction of the field.", "The listed frequencies are harmonic, at Γ and transverse, with each degenerate set given once. Stability away from Γ wasn't calculated.", "The static permittivity is for a cell that keeps its shape, so it leaves out any part from a piezoelectric strain.", "The values leave out spin–orbit coupling.", "The remaining notes are on the crystal's structure and ground state.", "r²SCAN+rVV10 puts Cu's and Ag's filled d levels too high, so such a compound's gap is typically 0.6 to 1.1 eV too narrow, and can close.", "With spin–orbit coupling a gap in r²SCAN+rVV10 is usually too narrow, so it needn't be nearer the real one than the gap without."], "caution": "Some of these results are doubtful; see the notes after them.", "values": {"static_permittivity": 12.2, "electronic_permittivity": 10.2, "ionic_permittivity": 2.05, "refractive_index": 3.19, "principal_refractive_indices": [3.182, 3.182, 3.219], "birefringence": 0.038, "reflectance_below_the_gap": 0.274, "electronic_polarisability_Å3_per_formula_unit": 39.0, "static_permittivity_tensor": [[11.9, 0, 0], [0, 11.9, 0], [0, 0, 13.0]], "electronic_permittivity_tensor": [[10.1, 0, 0], [0, 10.1, 0], [0, 0, 10.4]], "born_charges_e": [{"site": "Ag", "mean": 0.95, "tensor": [[0.99, -0.01, 0], [0.01, 0.99, 0], [0, 0, 0.87]]}, {"site": "Al", "mean": 2.45, "tensor": [[2.43, -0.65, 0], [0.65, 2.43, 0], [0, 0, 2.51]]}, {"site": "Ge", "mean": 2.38, "tensor": [[2.22, 0.39, 0], [-0.39, 2.22, 0], [0, 0, 2.7]]}, {"site": "Te", "mean": -1.44, "tensor": [[-1.87, 0.03, -0.32], [-0.11, -0.95, 0.39], [-0.3, 0.74, -1.52]]}], "infrared_active_frequencies_cm-1": [45, 63, 79, 101, 125, 134, 216, 227, 265, 315], "permittivity_that_each_adds": [0.18, 0.13, 0.09, 0.01, 0.2, 0.24, 0.3, 0.33, 0.15, 0.41], "other_optical_frequencies_cm-1": [101, 130, 144], "highest_polar_longitudinal_frequency_cm-1": 324}, "structure": {"cell": {"a": 6.124, "c": 11.541}, "sites": [["Ag", "2a", 0, 0, 0], ["Al", "2c", 0, 0.5, 0.25], ["Ge", "2b", 0, 0, 0.5], ["Te", "8g", 0.2221, 0.2534, 0.6381]], "relaxed_in": "r²SCAN+rVV10", "starting_structure": "a calculated one, made by putting other elements into a structure from the Materials Project or the Crystallography Open Database and relaxing it with the learned potential PET-OMat"}, "ground_state": {"method": "r²SCAN+rVV10", "program": "dft", "energy_above_hull_meV_per_atom": 0, "magnetic_order": "none"}, "notes_on_the_results": {"notes": ["The least direct gap is only 1.32 eV in r²SCAN+rVV10, whose gaps are usually too narrow, so the electronic permittivity and the figures that grow with it may be too large. In our tests r²SCAN's ε∞ was 7% above measurement in GaAs, but 29% in Cu₂O, whose band edge has d states.", "Of the 2.05 that the ions add to the mean permittivity, 0.41 comes from the vibration at 315 cm⁻¹ (kinetic energy 88% Al and 11% Te), 0.33 from that at 227 cm⁻¹ (60% Ge and 31% Te) and 0.30 from that at 216 cm⁻¹ (70% Ge and 30% Te). The lowest vibration that adds 0.1 or more is at 45 cm⁻¹ (62% Te and 34% Ag), and adds 0.18. The polar vibrations' mean frequency, weighted by what each adds and taken over inverse squares, is 107 cm⁻¹.", "The lowest optical vibration's kinetic energy is 62% Te and 34% Ag, and the highest one's 88% Al and 11% Te."]}, "run_times": {"this_property": ["r²SCAN+rVV10 finite-difference Γ-point phonons with their ground state (7 atoms, 5×5×5 k-mesh): 43 s on 16 vCPUs (AMD EPYC).", "r²SCAN DFPT permittivity and Born charges with their ground state (7 atoms, 5×5×5 k-mesh, further k-points of its own for the field's response): 94 s on 4 vCPUs (AMD EPYC 9R45).", "Together these used 18 vCPU-minutes."]}}